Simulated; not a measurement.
{"series": "Water molecules in amorphous In–Ga–Zn oxides with In:Ga = 1:2", "what_changes": "Zn's share of the cations, and the rate of cooling where the members' names differ in it", "about": "These values are gathered from the members' own records, and the series may have further members that aren't given here. A pair of members is compared in the methods that have both. The methods disagree on it if two put it in opposite orders, each by more than any stated margin, and it's otherwise too close to tell if one is within that margin. Signs are counted likewise. A percentage is null where the mean size is within the margin. Agreement between methods doesn't show that they're right.", "quantities": [{"quantity": "the mean over sites of the formation energy at charge 0, as two hydroxyls, in eV", "methods_and_checks": ["Plane-wave PAW DFT in our DFT code, in periodic amorphous cells of about 72 metal atoms that a learned potential quenched and r²SCAN relaxed. r²SCAN found the structures, and the hybrids are single points there. DD-PBE0 has 1/ε∞ of exact exchange, and HISS is a double range-separated hybrid. Each site is an O that was chosen beside its cell's widest void. \"HSE06, relaxed\" is no single point, but has each structure converged again in HSE06. At each charge DFT relaxed starting structures about the site. Where a first round of those gave a form of the wanted sort, with an even number of electrons, a learned potential proposed more. The lowest form of that sort was taken, which needn't be the lowest in the cell. Where hops were searched, it then settled, step by step, into any lower minimum that it reaches with its charge kept, either over less than 0.2 eV or, if that minimum is no hop away, by a way no higher than its lowest hop. The film wasn't annealed about it. Only the neutral molecule was searched, whole or split into two hydroxyls. For those, each H in turn was also tried on every O within 6 Å of the chosen one, so they needn't be neighbours. The first starts lay within about 3.5 Å of the chosen O, and were followed wherever they relaxed to. No dispersion correction was added, which would lower a molecule's energy in the film. Its turning and rattling are treated as harmonic vibrations, which is crude in a wide void. A formation energy counts from the free molecule at rest. A site that has no such form, as one that traps nothing, has no value. Two sites that lead to one form count once. The methods share their sites, so they can agree on a difference that is only the sites' scatter. At 30 sites of ten such defects in three compositions, r²SCAN's search was repeated with up to twice the starts and other random shakes. Of their 55 forms, 51 kept their energy within 0.05 eV. The other four differed by 0.3 to 0.5 eV (20 to 35% of r²SCAN's mean gap), two each way, so a search can miss a lower form. In cells four times as large, relaxed again in r²SCAN at the lower cutoff and with no new search, 55 formation energies moved by 0.13 eV, and 39 levels by 0.12 (root mean squares; both about 9% of that gap). Those of charged added O, of two holes and of two trapped electrons moved by up to 0.5. At the same structures, 16 r²SCAN levels differed in VASP by 0.04 eV, and 47 formation energies by 0.08 (root mean squares; 3 and 6% of that gap). No energy or level of this defect in an amorphous film was compared with a measurement, so those and their trends with composition are unchecked. In crystals, the enthalpies of making Zn(OH)₂, GaOOH and In(OH)₃ from their metals' oxides and water vapour were compared with measured ones, at 298 K and with r²SCAN's harmonic modes. HSE06's were 20% off (0.14 eV for each H₂O; a root mean square), within our bar of 0.2 eV, DD-PBE0's 19%, HISS's 18% and r²SCAN's 6%. HSE06's changes between metals were off by 97% of the measured changes (0.2 eV), which misses our bar of 50%, mostly as it binds GaOOH's water too weakly. The other hybrids' were about as far off, and r²SCAN's by 25%."], "members": [{"member": "In:Ga:Zn = 1:2:0, cooled at 10 K/ps", "note": "Over 8 of 8 sites, with a standard error of about 0.18.", "r²SCAN": -1.12, "HSE06": -0.77, "DD-PBE0": -0.81, "HISS": -0.87, "HSE06, relaxed": -0.78}, {"member": "In:Ga:Zn = 1:2:1, cooled at 10 K/ps", "note": "Over 8 of 8 sites, with a standard error of about 0.12.", "r²SCAN": -1.33, "HSE06": -0.98, "DD-PBE0": -1.01, "HISS": -1.05, "HSE06, relaxed": -0.99}], "agreement": {"margin": 0.25, "all methods": {"on_each_member's_sign": {"agree": 2, "disagree": 0}, "on_each_pair's_order": {"agree": 0, "disagree": 0, "too_close_to_tell": 1}}, "HSE06 against r²SCAN": {"on_each_member's_sign": {"agree": 2, "disagree": 0}, "on_each_pair's_order": {"agree": 0, "disagree": 0, "too_close_to_tell": 1}, "mean_difference": 0.35, "mean_absolute_difference_as_percent_of_the_mean_size": 28.6, "mean_absolute_difference_in_changes_between_members_as_percent_of_their_mean_size": null}, "DD-PBE0 against r²SCAN": {"on_each_member's_sign": {"agree": 2, "disagree": 0}, "on_each_pair's_order": {"agree": 0, "disagree": 0, "too_close_to_tell": 1}, "mean_difference": 0.315, "mean_absolute_difference_as_percent_of_the_mean_size": 25.7, "mean_absolute_difference_in_changes_between_members_as_percent_of_their_mean_size": null}, "HISS against r²SCAN": {"on_each_member's_sign": {"agree": 2, "disagree": 0}, "on_each_pair's_order": {"agree": 0, "disagree": 0, "too_close_to_tell": 1}, "mean_difference": 0.265, "mean_absolute_difference_as_percent_of_the_mean_size": 21.6, "mean_absolute_difference_in_changes_between_members_as_percent_of_their_mean_size": null}, "HSE06, relaxed against r²SCAN": {"on_each_member's_sign": {"agree": 2, "disagree": 0}, "on_each_pair's_order": {"agree": 0, "disagree": 0, "too_close_to_tell": 1}, "mean_difference": 0.34, "mean_absolute_difference_as_percent_of_the_mean_size": 27.8, "mean_absolute_difference_in_changes_between_members_as_percent_of_their_mean_size": null}}}, {"quantity": "the mean over sites of the formation energy at charge 0, as a whole molecule, in eV", "methods_and_checks": ["Plane-wave PAW DFT in our DFT code, in periodic amorphous cells of about 72 metal atoms that a learned potential quenched and r²SCAN relaxed. r²SCAN found the structures, and the hybrids are single points there. DD-PBE0 has 1/ε∞ of exact exchange, and HISS is a double range-separated hybrid. Each site is an O that was chosen beside its cell's widest void. \"HSE06, relaxed\" is no single point, but has each structure converged again in HSE06. At each charge DFT relaxed starting structures about the site. Where a first round of those gave a form of the wanted sort, with an even number of electrons, a learned potential proposed more. The lowest form of that sort was taken, which needn't be the lowest in the cell. Where hops were searched, it then settled, step by step, into any lower minimum that it reaches with its charge kept, either over less than 0.2 eV or, if that minimum is no hop away, by a way no higher than its lowest hop. The film wasn't annealed about it. Only the neutral molecule was searched, whole or split into two hydroxyls. For those, each H in turn was also tried on every O within 6 Å of the chosen one, so they needn't be neighbours. The first starts lay within about 3.5 Å of the chosen O, and were followed wherever they relaxed to. No dispersion correction was added, which would lower a molecule's energy in the film. Its turning and rattling are treated as harmonic vibrations, which is crude in a wide void. A formation energy counts from the free molecule at rest. A site that has no such form, as one that traps nothing, has no value. Two sites that lead to one form count once. The methods share their sites, so they can agree on a difference that is only the sites' scatter. At 30 sites of ten such defects in three compositions, r²SCAN's search was repeated with up to twice the starts and other random shakes. Of their 55 forms, 51 kept their energy within 0.05 eV. The other four differed by 0.3 to 0.5 eV (20 to 35% of r²SCAN's mean gap), two each way, so a search can miss a lower form. In cells four times as large, relaxed again in r²SCAN at the lower cutoff and with no new search, 55 formation energies moved by 0.13 eV, and 39 levels by 0.12 (root mean squares; both about 9% of that gap). Those of charged added O, of two holes and of two trapped electrons moved by up to 0.5. At the same structures, 16 r²SCAN levels differed in VASP by 0.04 eV, and 47 formation energies by 0.08 (root mean squares; 3 and 6% of that gap). No energy or level of this defect in an amorphous film was compared with a measurement, so those and their trends with composition are unchecked. In crystals, the enthalpies of making Zn(OH)₂, GaOOH and In(OH)₃ from their metals' oxides and water vapour were compared with measured ones, at 298 K and with r²SCAN's harmonic modes. HSE06's were 20% off (0.14 eV for each H₂O; a root mean square), within our bar of 0.2 eV, DD-PBE0's 19%, HISS's 18% and r²SCAN's 6%. HSE06's changes between metals were off by 97% of the measured changes (0.2 eV), which misses our bar of 50%, mostly as it binds GaOOH's water too weakly. The other hybrids' were about as far off, and r²SCAN's by 25%."], "members": [{"member": "In:Ga:Zn = 1:2:0, cooled at 10 K/ps", "note": "Over 7 of 8 sites, with a standard error of about 0.12.", "r²SCAN": -0.28, "HSE06": 0.04, "DD-PBE0": 0.0, "HISS": -0.07, "HSE06, relaxed": 0.04}, {"member": "In:Ga:Zn = 1:2:1, cooled at 10 K/ps", "note": "Over 8 of 8 sites, with a standard error of about 0.08.", "r²SCAN": -0.77, "HSE06": -0.43, "DD-PBE0": -0.46, "HISS": -0.52, "HSE06, relaxed": -0.43}], "agreement": {"margin": 0.18, "all methods": {"on_each_member's_sign": {"agree": 1, "disagree": 0, "too_close_to_tell": 1}, "on_each_pair's_order": {"agree": 1, "disagree": 0}}, "HSE06 against r²SCAN": {"on_each_member's_sign": {"agree": 1, "disagree": 0, "too_close_to_tell": 1}, "on_each_pair's_order": {"agree": 1, "disagree": 0}, "mean_difference": 0.33, "mean_absolute_difference_as_percent_of_the_mean_size": 62.9, "mean_absolute_difference_in_changes_between_members_as_percent_of_their_mean_size": 4.1}, "DD-PBE0 against r²SCAN": {"on_each_member's_sign": {"agree": 1, "disagree": 0, "too_close_to_tell": 1}, "on_each_pair's_order": {"agree": 1, "disagree": 0}, "mean_difference": 0.295, "mean_absolute_difference_as_percent_of_the_mean_size": 56.2, "mean_absolute_difference_in_changes_between_members_as_percent_of_their_mean_size": 6.1}, "HISS against r²SCAN": {"on_each_member's_sign": {"agree": 1, "disagree": 0, "too_close_to_tell": 1}, "on_each_pair's_order": {"agree": 1, "disagree": 0}, "mean_difference": 0.23, "mean_absolute_difference_as_percent_of_the_mean_size": 43.8, "mean_absolute_difference_in_changes_between_members_as_percent_of_their_mean_size": 8.2}, "HSE06, relaxed against r²SCAN": {"on_each_member's_sign": {"agree": 1, "disagree": 0, "too_close_to_tell": 1}, "on_each_pair's_order": {"agree": 1, "disagree": 0}, "mean_difference": 0.33, "mean_absolute_difference_as_percent_of_the_mean_size": 62.9, "mean_absolute_difference_in_changes_between_members_as_percent_of_their_mean_size": 4.1}}}, {"quantity": "the mean over sites of the energy of the lowest two hydroxyls over the lowest whole molecule's, in eV", "methods_and_checks": ["Plane-wave PAW DFT in our DFT code, in periodic amorphous cells of about 72 metal atoms that a learned potential quenched and r²SCAN relaxed. r²SCAN found the structures, and the hybrids are single points there. DD-PBE0 has 1/ε∞ of exact exchange, and HISS is a double range-separated hybrid. Each site is an O that was chosen beside its cell's widest void. \"HSE06, relaxed\" is no single point, but has each structure converged again in HSE06. At each charge DFT relaxed starting structures about the site. Where a first round of those gave a form of the wanted sort, with an even number of electrons, a learned potential proposed more. The lowest form of that sort was taken, which needn't be the lowest in the cell. Where hops were searched, it then settled, step by step, into any lower minimum that it reaches with its charge kept, either over less than 0.2 eV or, if that minimum is no hop away, by a way no higher than its lowest hop. The film wasn't annealed about it. Only the neutral molecule was searched, whole or split into two hydroxyls. For those, each H in turn was also tried on every O within 6 Å of the chosen one, so they needn't be neighbours. The first starts lay within about 3.5 Å of the chosen O, and were followed wherever they relaxed to. No dispersion correction was added, which would lower a molecule's energy in the film. Its turning and rattling are treated as harmonic vibrations, which is crude in a wide void. A formation energy counts from the free molecule at rest. A site that has no such form, as one that traps nothing, has no value. Two sites that lead to one form count once. The methods share their sites, so they can agree on a difference that is only the sites' scatter. At 30 sites of ten such defects in three compositions, r²SCAN's search was repeated with up to twice the starts and other random shakes. Of their 55 forms, 51 kept their energy within 0.05 eV. The other four differed by 0.3 to 0.5 eV (20 to 35% of r²SCAN's mean gap), two each way, so a search can miss a lower form. In cells four times as large, relaxed again in r²SCAN at the lower cutoff and with no new search, 55 formation energies moved by 0.13 eV, and 39 levels by 0.12 (root mean squares; both about 9% of that gap). Those of charged added O, of two holes and of two trapped electrons moved by up to 0.5. At the same structures, 16 r²SCAN levels differed in VASP by 0.04 eV, and 47 formation energies by 0.08 (root mean squares; 3 and 6% of that gap). No energy or level of this defect in an amorphous film was compared with a measurement, so those and their trends with composition are unchecked. In crystals, the enthalpies of making Zn(OH)₂, GaOOH and In(OH)₃ from their metals' oxides and water vapour were compared with measured ones, at 298 K and with r²SCAN's harmonic modes. HSE06's were 20% off (0.14 eV for each H₂O; a root mean square), within our bar of 0.2 eV, DD-PBE0's 19%, HISS's 18% and r²SCAN's 6%. HSE06's changes between metals were off by 97% of the measured changes (0.2 eV), which misses our bar of 50%, mostly as it binds GaOOH's water too weakly. The other hybrids' were about as far off, and r²SCAN's by 25%."], "members": [{"member": "In:Ga:Zn = 1:2:0, cooled at 10 K/ps", "note": "Over 7 of 8 sites, with a standard error of about 0.19.", "r²SCAN": -0.82, "HSE06": -0.79, "DD-PBE0": -0.79, "HISS": -0.79, "HSE06, relaxed": -0.8}, {"member": "In:Ga:Zn = 1:2:1, cooled at 10 K/ps", "note": "Over 8 of 8 sites, with a standard error of about 0.10.", "r²SCAN": -0.56, "HSE06": -0.55, "DD-PBE0": -0.55, "HISS": -0.53, "HSE06, relaxed": -0.56}], "agreement": {"margin": 0.27, "all methods": {"on_each_member's_sign": {"agree": 2, "disagree": 0}, "on_each_pair's_order": {"agree": 0, "disagree": 0, "too_close_to_tell": 1}}, "HSE06 against r²SCAN": {"on_each_member's_sign": {"agree": 2, "disagree": 0}, "on_each_pair's_order": {"agree": 0, "disagree": 0, "too_close_to_tell": 1}, "mean_difference": 0.02, "mean_absolute_difference_as_percent_of_the_mean_size": 2.9, "mean_absolute_difference_in_changes_between_members_as_percent_of_their_mean_size": null}, "DD-PBE0 against r²SCAN": {"on_each_member's_sign": {"agree": 2, "disagree": 0}, "on_each_pair's_order": {"agree": 0, "disagree": 0, "too_close_to_tell": 1}, "mean_difference": 0.02, "mean_absolute_difference_as_percent_of_the_mean_size": 2.9, "mean_absolute_difference_in_changes_between_members_as_percent_of_their_mean_size": null}, "HISS against r²SCAN": {"on_each_member's_sign": {"agree": 2, "disagree": 0}, "on_each_pair's_order": {"agree": 0, "disagree": 0, "too_close_to_tell": 1}, "mean_difference": 0.03, "mean_absolute_difference_as_percent_of_the_mean_size": 4.3, "mean_absolute_difference_in_changes_between_members_as_percent_of_their_mean_size": null}, "HSE06, relaxed against r²SCAN": {"on_each_member's_sign": {"agree": 2, "disagree": 0}, "on_each_pair's_order": {"agree": 0, "disagree": 0, "too_close_to_tell": 1}, "mean_difference": 0.01, "mean_absolute_difference_as_percent_of_the_mean_size": 1.4, "mean_absolute_difference_in_changes_between_members_as_percent_of_their_mean_size": null}}}]}